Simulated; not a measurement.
{"formula": "FrMgI3", "space_group": "P6_3/mmc", "property": "band gap", "method": {"name": "HSE06, without phonons or spin–orbit coupling, but for the values that name the coupling", "program": "dft"}, "notes": ["HSE06's band edges were sought on its k-mesh, at points where the ground state's bands lie at or near their edges, and where its own levels pointed to a narrower gap. So a place that symmetry doesn't fix is usually taken from those bands, and is only rough.", "The change that spin–orbit coupling makes to the gap is from HSE06 made self-consistent with it.", "Coordinates of k are in the reciprocal axes of the conventional cell.", "The remaining notes are on the crystal's structure and ground state.", "Nearly all the compounds of Fr from which the hull is built are copies of like elements' compounds, so a missing competing phase is likelier than usual."], "structure": {"cell": {"a": 8.218, "c": 6.96}, "sites": [["Fr", "2c", "1/3", "2/3", 0.25], ["Mg", "2a", 0, 0, 0], ["I", "6h", 0.8356, 0.6712, 0.25]], "relaxed_in": "r²SCAN+rVV10", "starting_structure": "a guess, made by putting other elements into another crystal's structure, with its cell estimated from like compounds, by learned potentials and a fit to DFT's volumes"}, "values": {"band_gap_eV": 4.03, "gap_type": "indirect", "valence_top_at": "Γ", "conduction_bottom_at": "near k = (0, 0, 0.31)", "least_direct_gap_eV": 4.18, "least_direct_gap_at": "near k = (0, 0, 0.25)", "band_gap_with_spin_orbit_eV": 3.87, "gap_type_with_spin_orbit": "indirect, but nearly direct", "least_direct_gap_with_spin_orbit_eV": 3.89}, "ground_state": {"method": "r²SCAN+rVV10", "program": "dft", "energy_above_hull_meV_per_atom": 0, "band_gap_eV": 3.61, "band_gap_with_spin_orbit_eV": 3.51, "magnetic_order": "none"}, "notes_on_the_results": {"notes": ["At their nearest, the two edges' k-points lie 0.28 Å⁻¹ apart.", "The remaining notes are on the crystal's structure and ground state.", "An estimate puts this formula's other structure higher. It rests on a stored DFT result in the DFT code's r²SCAN, shifted by a fit to the scale of the DFT code's r²SCAN+rVV10. Only the shift depends on a structure that a learned potential relaxed."], "on_the_method": {"known_error": "In our tests on ten ionic halides to which it gave 4 to 6 eV, HSE06 was 1.1 to 2.6 eV narrower than the measured band gap."}}, "run_times": {"this_property": ["HSE06 single point with band energies, 2 runs (10 atoms): 15 s (12 k-points, bands at 3 k-points) and 22 s (3×3×3 k-mesh, bands at 6 k-points) on 32 vCPUs (Intel Xeon).", "HSE06+SOC single point with band energies (10 atoms, 12 k-points, bands at 3 k-points): 7.2 min on 32 vCPUs (Intel Xeon).", "Together these used 4.2 vCPU-hours."]}}